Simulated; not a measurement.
{"material": "PbZr₀.₅Ti₀.₅O₃/LaAl₀.₂₅Lu₀.₇₅O₃ on LaInO₃(001)", "family": "junctions of perovskite oxides", "design": {"substrate": "LaInO3", "face": "001", "first": "PbZr0.5Ti0.5O3", "second": "LaAl0.25Lu0.75O3"}, "junction": "PbZr₀.₅Ti₀.₅O₃/LaAl₀.₂₅Lu₀.₇₅O₃ on LaInO₃(001)", "structure": "perovskite", "substrate": "LaInO₃", "face": "(001)", "method": {"program": "dft", "version": "0.2.0 for most permittivities and relaxations of superlattices", "settings": "PAW at 520 eV. Each layer is relaxed in r²SCAN as a strained bulk crystal. Its band edges are those of a dielectric-dependent hybrid, which is PBE0 with its share of exact exchange set once to the inverse of the layer's electronic permittivity in r²SCAN. r²SCAN adds the shifts from a finer k-mesh and from spin–orbit coupling. The potentials at the atoms of an r²SCAN superlattice line up the two layers, whose middles are held while the interfaces relax, and the barriers are the mean of its two interfaces'."}, "check_against_measurements": {"summary": "The barrier for holes was compared with five measured junctions (Schafranek et al., 2011; Treske et al., 2015; Baniecki et al., 2017; Kim et al., 2019; Hoffmann et al., 2026), which are too few for a verdict. Two of the five are photoemission values that their authors think 0.3 and 0.4 eV too small, and two more junctions were left out since laboratories disagree. Its mean error was 0.58 eV in a value, more than the measured values' mean size of 0.34 eV, and 0.43 eV in a change between two junctions, which beats predicting no change (0.73 eV) only through one of the five. Two barriers calculated as 1.1 eV were measured as 0.16 and 0.30 eV, and one calculated as −0.54 eV as 0.15 eV. HSE06, which hadn't been chosen beforehand, did better on the same five, with 0.37 eV in a value and 0.16 eV in a change. The barrier for electrons did worse than predicting no change, with a mean error of 1.2 eV on six junctions, whose values were derived from valence offsets and gaps, or from tunnelling fits that their authors call underestimates (Kim et al., 2017 and 2019; Cho et al., 2021). Alloys and the gaps are unchecked.", "properties": {"barrier for holes": {"bar": "missed, with too few cases, an error in a change of 0.43 eV, against a bar of 0.35 and 0.73 for predicting no change, and an error in a value of 0.58 eV, against a bar of 0.17", "least_change_taken_as_resolved": "0.75 eV"}}, "failed": {"barrier for electrons": "an error in a change of 0.83 eV, against a bar of 0.13 and 0.27 for predicting no change"}}, "warnings": "An alloy is one small ordered cell, the interfaces are undoped, and the atoms don't vibrate. Whether a layer could be grown, or would relax its strain, separate or take another structure, is untested. Each bulk layer keeps a centre of inversion, so a ferroelectric is calculated unpolarised. The superlattice's free planes can polarise. In five junctions with a titanate, barring their moves in the plane changed the r²SCAN line-up by up to 0.05 eV. Relaxed in the DFT code's r²SCAN, eleven alloys' lattice constants lay from 0.1% below to 0.8% above the interpolated ones, so an alloy's strains can be out by that much. Two B cations in equal amounts are in rock-salt order, whose gap may be far from a random alloy's. The layers share an AO plane at one interface and a BO₂ plane at the other, and the barriers are the mean of the two. Those planes leave no charge even where the cations' valences differ, so any electron gas is left out.", "definitions": "The barrier for electrons is the second layer's conduction edge less the first's, and that for holes is the first's valence edge less the second's. Of the four methods, the last is the result, and the only one that the check against measurements speaks of. The substrate only sets the lattice in the plane. Strain is positive under tension, against a lattice that in an alloy is interpolated linearly between calculated ones.", "barriers_from_the_first_layer_into_the_second_eV": {"r²SCAN": {"electrons": 2.269, "holes": -0.194}, "HSE06": {"electrons": 2.408, "holes": 0.365}, "dielectric-dependent hybrid": {"electrons": 2.675, "holes": 0.688}, "that hybrid with spin–orbit coupling": {"electrons": 2.752, "holes": 0.475}}, "calculated_alignment": "straddling (type I)", "layers": [{"material": "PbZr₀.₅Ti₀.₅O₃", "is_an_ordered_model_of_an_alloy": true, "strains_along_the_cell_vectors_in_the_plane_percent": [2.35, 2.35], "principal_strains_in_the_plane_percent": [2.35, 2.35], "strain_along_the_growth_percent": -1.97, "mean_bonds_A": {"Zr–O": 2.117, "Ti–O": 1.994}, "mean_B_O_B_angles_degrees": {"in the plane": 165.1, "across the plane": 161.7}, "electronic_permittivity_r2scan": 6.66, "share_of_exact_exchange": 0.15, "orbitals_of_the_edges_r2scan": {"valence": {"O 2p": 0.769, "Pb 6s": 0.226}, "conduction": {"O 2p": 0.015, "Zr 4d": 0.204, "Ti 3d": 0.757, "Pb 6p": 0.023}}, "gap_eV": {"r²SCAN": 2.356, "HSE06": 3.214, "dielectric-dependent hybrid": 3.155, "that hybrid with spin–orbit coupling": 3.098}, "structure_before_relaxing_A": {"symbols": ["O", "O", "O", "O", "O", "O", "O", "O", "O", "O", "O", "O", "Zr", "Ti", "Ti", "Zr", "Pb", "Pb", "Pb", "Pb"], "cell": [[5.839, 0.0, 0.0], [0.0, 5.839, 0.0], [0.0, 0.0, 7.956392]], "positions": [[1.313775, 1.605725, -0.198912], [4.233275, 1.313775, 0.198912], [1.605725, 4.525225, -0.198912], [4.525225, 4.233275, 0.198912], [0.291947, 0.0, 1.989098], [2.627553, 2.9195, 1.989098], [1.313775, 1.605725, 4.177108], [4.233275, 1.313775, 3.779284], [1.605725, 4.525225, 4.177108], [4.525225, 4.233275, 3.779284], [-0.291947, 0.0, 5.967294], [3.211447, 2.9195, 5.967294], [0.0, 0.0, 0.0], [2.9195, 2.9195, 0.0], [0.0, 0.0, 3.978196], [2.9195, 2.9195, 3.978196], [2.9195, 0.0, 1.989098], [0.0, 2.9195, 1.989098], [2.9195, 0.0, 5.967294], [0.0, 2.9195, 5.967294]]}, "structure_after_relaxing_A": {"symbols": ["O", "O", "O", "O", "O", "O", "O", "O", "O", "O", "O", "O", "Zr", "Ti", "Ti", "Zr", "Pb", "Pb", "Pb", "Pb"], "cell": [[5.839, 0.0, 0.0], [0.0, 5.839, 0.0], [-0.075867, 0.0, 7.909283]], "positions": [[1.429248, 1.496467, 7.639218], [4.332199, 1.49478, 0.269986], [1.430934, 4.34422, 7.639297], [4.333885, 4.342533, 0.270064], [0.298005, 2.3e-05, 2.051592], [2.583561, 2.919523, 1.90305], [1.374765, 1.42472, 4.224627], [4.386681, 1.423033, 3.684577], [1.376451, 4.415967, 4.224706], [4.388368, 4.41428, 3.684655], [5.465128, -2.3e-05, 5.857691], [3.179571, 2.919477, 6.006233], [0.0, 0.0, 0.0], [2.9195, 2.9195, -0.0], [-0.037934, 0.0, 3.954641], [2.881566, 2.9195, 3.954641], [3.008018, 7.1e-05, 1.96987], [-0.126452, 2.919571, 1.984772], [2.755115, -7.1e-05, 5.939413], [0.050584, 2.919429, 5.924511]]}}, {"material": "LaAl₀.₂₅Lu₀.₇₅O₃", "is_an_ordered_model_of_an_alloy": true, "strains_along_the_cell_vectors_in_the_plane_percent": [1.07, 1.07], "principal_strains_in_the_plane_percent": [1.07, 1.07], "strain_along_the_growth_percent": -0.19, "mean_bonds_A": {"Al–O": 1.996, "Lu–O": 2.2}, "warning": "The spin–orbit shift of a valence edge with Lu 4f in it is r²SCAN's, and is too large. In LaLuO₃ the DFT code gives 0.21 eV in r²SCAN, and 0.04 eV in the hybrid itself.", "mean_B_O_B_angles_degrees": {"in the plane": 147.5, "across the plane": 144.5}, "electronic_permittivity_r2scan": 4.38, "share_of_exact_exchange": 0.228, "orbitals_of_the_edges_r2scan": {"valence": {"O 2p": 0.696, "Lu 5p": 0.007, "Lu 4f": 0.279, "La 5d": 0.011}, "conduction": {"O 2p": 0.027, "Lu 5d": 0.236, "La 5d": 0.177, "La 4f": 0.548}}, "gap_eV": {"r²SCAN": 4.431, "HSE06": 5.988, "dielectric-dependent hybrid": 6.518, "that hybrid with spin–orbit coupling": 6.325}, "structure_before_relaxing_A": {"symbols": ["O", "O", "O", "O", "O", "O", "O", "O", "O", "O", "O", "O", "Al", "Lu", "Lu", "Lu", "La", "La", "La", "La"], "cell": [[5.839, 0.0, 0.0], [0.0, 5.839, 0.0], [0.0, 0.0, 8.117838]], "positions": [[1.313775, 1.605725, -0.202944], [4.233275, 1.313775, 0.202944], [1.605725, 4.525225, -0.202944], [4.525225, 4.233275, 0.202944], [0.291953, 0.0, 2.02946], [2.627547, 2.9195, 2.02946], [1.313775, 1.605725, 4.261863], [4.233275, 1.313775, 3.855975], [1.605725, 4.525225, 4.261863], [4.525225, 4.233275, 3.855975], [-0.291953, 0.0, 6.088379], [3.211453, 2.9195, 6.088379], [0.0, 0.0, 0.0], [2.9195, 2.9195, 0.0], [0.0, 0.0, 4.058919], [2.9195, 2.9195, 4.058919], [2.9195, 0.0, 2.02946], [0.0, 2.9195, 2.02946], [2.9195, 0.0, 6.088379], [0.0, 2.9195, 6.088379]]}, "structure_after_relaxing_A": {"symbols": ["O", "O", "O", "O", "O", "O", "O", "O", "O", "O", "O", "O", "Al", "Lu", "Lu", "Lu", "La", "La", "La", "La"], "cell": [[5.839, 0.0, 0.0], [0.0, 5.839, 0.0], [0.015044, -0.067112, 8.154596]], "positions": [[1.175334, 1.53136, 7.751396], [4.269649, 1.159032, 0.408763], [1.584394, 4.612855, 7.745833], [4.67871, 4.240528, 0.4032], [0.580325, 0.17745, 1.883542], [2.276055, 3.152316, 2.028814], [1.108721, 1.781326, 4.540836], [4.034421, 1.069416, 3.564434], [1.819623, 4.702472, 4.590162], [4.745322, 3.990562, 3.61376], [5.273719, -0.244562, 6.271054], [3.577989, 2.619571, 6.125782], [-0.0, -0.0, 0.0], [2.9195, 2.9195, 0.0], [0.007522, -0.033556, 4.077298], [2.927022, 2.885944, 4.077298], [2.974939, -0.235574, 1.952735], [-0.044414, 2.635865, 1.959648], [2.879105, 0.168462, 6.201861], [0.059458, 3.136023, 6.194948]]}}], "superlattice": {"thicknesses_A": {"LaAl₀.₂₅Lu₀.₇₅O₃": 22.4, "PbZr₀.₅Ti₀.₅O₃": 25.7}, "atoms_held": [1, 3, 6, 8, 11, 14, 17, 20, 23, 26, 29, 31, 34, 36, 39, 42, 45, 48, 51, 53, 56, 59, 63, 66, 70, 73, 76, 79, 82, 85, 89, 92, 95, 98, 102, 105, 108, 111, 115, 118], "structure_before_relaxing_A": {"symbols": ["O", "O", "O", "O", "O", "O", "O", "O", "O", "O", "O", "O", "O", "O", "O", "O", "O", "O", "O", "O", "O", "O", "O", "O", "O", "O", "O", "O", "O", "O", "O", "O", "O", "Al", "Al", "Al", "Lu", "Lu", "Lu", "Lu", "Lu", "Lu", "Lu", "Lu", "La", "La", "La", "La", "La", "La", "La", "La", "La", "La", "La", "O", "O", "O", "O", "O", "O", "O", "O", "O", "O", "O", "O", "O", "O", "O", "O", "O", "O", "O", "O", "O", "O", "O", "O", "O", "O", "O", "O", "O", "O", "O", "O", "O", "O", "O", "O", "O", "O", "O", "Zr", "Zr", "Zr", "Ti", "Ti", "Ti", "Ti", "Ti", "Ti", "Ti", "Zr", "Zr", "Zr", "Pb", "Pb", "Pb", "Pb", "Pb", "Pb", "Pb", "Pb", "Pb", "Pb", "Pb", "Pb", "Pb"], "cell": [[5.839, 0.0, 0.0], [0.0, 5.839, 0.0], [-0.205197, -0.184558, 48.130309]], "positions": [[0.955093, 1.413914, 47.727109], [1.175334, 1.53136, 7.751396], [1.190378, 1.464248, 15.905992], [4.284693, 1.09192, 8.563359], [4.299737, 1.024808, 16.717955], [1.364153, 4.495409, 47.721546], [1.584394, 4.612855, 7.745833], [1.599438, 4.545743, 15.900429], [4.693754, 4.173416, 8.557796], [4.708798, 4.106304, 16.712392], [0.580325, 0.17745, 1.883542], [0.595369, 0.110338, 10.038138], [0.610413, 0.043226, 18.192734], [2.276055, 3.152316, 2.028814], [2.291099, 3.085204, 10.18341], [2.306143, 3.018092, 18.338006], [1.108721, 1.781326, 4.540836], [1.123765, 1.714214, 12.695432], [1.138809, 1.647102, 20.850028], [4.034421, 1.069416, 3.564434], [4.049465, 1.002304, 11.71903], [4.064509, 0.935192, 19.873626], [1.819623, 4.702472, 4.590162], [1.834667, 4.63536, 12.744758], [1.849711, 4.568248, 20.899354], [4.745322, 3.990562, 3.61376], [4.760366, 3.92345, 11.768356], [4.77541, 3.856338, 19.922952], [5.273719, 5.594438, 6.271054], [5.288763, 5.527326, 14.42565], [3.577989, 2.619571, 6.125782], [3.593033, 2.552459, 14.280378], [3.608077, 2.485347, 22.434974], [0.0, 0.0, -0.0], [0.015044, 5.771888, 8.154596], [0.030088, 5.704776, 16.309192], [2.934544, 2.852388, 8.154596], [2.949588, 2.785276, 16.309192], [0.007522, 5.805444, 4.077298], [0.022566, 5.738332, 12.231894], [0.03761, 5.67122, 20.38649], [2.927022, 2.885944, 4.077298], [2.942066, 2.818832, 12.231894], [2.95711, 2.75172, 20.38649], [2.974939, 5.603426, 1.952735], [2.989983, 5.536314, 10.107331], [3.005027, 5.469202, 18.261927], [5.794586, 2.635865, 1.959648], [-0.02937, 2.568753, 10.114244], [-0.014326, 2.501641, 18.26884], [2.879105, 0.168462, 6.201861], [2.894149, 0.10135, 14.356457], [0.059458, 3.136023, 6.194948], [0.074502, 3.068911, 14.349544], [0.089546, 3.001799, 22.50414], [1.527519, 1.311909, 24.132395], [1.451652, 1.311909, 32.041678], [1.375785, 1.311909, 39.950961], [4.354603, 1.310222, 24.672446], [4.278736, 1.310222, 32.581729], [4.202869, 1.310222, 40.491012], [4.332199, 1.49478, 0.269986], [1.529205, 4.159662, 24.132474], [1.453338, 4.159662, 32.041757], [1.377471, 4.159662, 39.95104], [4.356289, 4.157975, 24.672524], [4.280422, 4.157975, 32.581807], [4.204555, 4.157975, 40.49109], [4.333885, 4.342533, 0.270064], [0.320409, 5.654465, 26.454052], [0.244542, 5.654465, 34.363335], [0.168675, 5.654465, 42.272618], [2.605965, 2.734965, 26.30551], [2.530098, 2.734965, 34.214793], [2.454231, 2.734965, 42.124076], [1.397169, 1.240162, 28.627087], [1.321302, 1.240162, 36.53637], [1.245435, 1.240162, 44.445653], [4.409085, 1.238475, 28.087037], [4.333218, 1.238475, 35.99632], [4.257351, 1.238475, 43.905603], [1.398855, 4.231409, 28.627166], [1.322988, 4.231409, 36.536449], [1.247121, 4.231409, 44.445732], [4.410772, 4.229722, 28.087115], [4.334905, 4.229722, 35.996398], [4.259038, 4.229722, 43.905681], [5.563399, 5.654419, 22.350868], [5.487532, 5.654419, 30.260151], [5.411665, 5.654419, 38.169434], [5.335798, 5.654419, 46.078717], [3.201975, 2.734919, 30.408693], [3.126108, 2.734919, 38.317976], [3.050241, 2.734919, 46.227259], [0.022404, 5.654442, 24.40246], [-0.053463, 5.654442, 32.311743], [-0.12933, 5.654442, 40.221026], [2.941904, 2.734942, 24.40246], [2.866037, 2.734942, 32.311743], [2.79017, 2.734942, 40.221026], [2.9195, 2.9195, 0.0], [-0.01553, 5.654442, 28.357101], [-0.091397, 5.654442, 36.266384], [-0.167264, 5.654442, 44.175667], [2.90397, 2.734942, 28.357101], [2.828103, 2.734942, 36.266384], [2.752236, 2.734942, 44.175667], [3.030422, 5.654513, 26.37233], [2.954555, 5.654513, 34.281613], [2.878688, 5.654513, 42.190896], [-0.104048, 2.735013, 26.387232], [5.659085, 2.735013, 34.296515], [5.583218, 2.735013, 42.205798], [2.853386, 5.654371, 22.43259], [2.777519, 5.654371, 30.341873], [2.701652, 5.654371, 38.251156], [2.625785, 5.654371, 46.160439], [0.072988, 2.734871, 30.326971], [-0.002879, 2.734871, 38.236254], [-0.078746, 2.734871, 46.145537]]}, "structure_after_relaxing_A": {"symbols": ["O", "O", "O", "O", "O", "O", "O", "O", "O", "O", "O", "O", "O", "O", "O", "O", "O", "O", "O", "O", "O", "O", "O", "O", "O", "O", "O", "O", "O", "O", "O", "O", "O", "Al", "Al", "Al", "Lu", "Lu", "Lu", "Lu", "Lu", "Lu", "Lu", "Lu", "La", "La", "La", "La", "La", "La", "La", "La", "La", "La", "La", "O", "O", "O", "O", "O", "O", "O", "O", "O", "O", "O", "O", "O", "O", "O", "O", "O", "O", "O", "O", "O", "O", "O", "O", "O", "O", "O", "O", "O", "O", "O", "O", "O", "O", "O", "O", "O", "O", "O", "Zr", "Zr", "Zr", "Ti", "Ti", "Ti", "Ti", "Ti", "Ti", "Ti", "Zr", "Zr", "Zr", "Pb", "Pb", "Pb", "Pb", "Pb", "Pb", "Pb", "Pb", "Pb", "Pb", "Pb", "Pb", "Pb"], "cell": [[5.839, 0.0, 0.0], [0.0, 5.839, 0.0], [-0.205197, -0.184558, 48.130309]], "positions": [[1.16836, 1.416697, 48.003446], [1.175334, 1.53136, 7.751396], [1.183041, 1.464257, 15.885846], [4.284693, 1.09192, 8.563359], [4.287363, 1.019436, 16.696087], [1.475988, 4.367183, 47.982053], [1.584394, 4.612855, 7.745833], [1.594857, 4.539864, 15.891032], [4.693754, 4.173416, 8.557796], [4.692723, 4.104937, 16.703362], [0.516551, 0.17963, 1.862095], [0.595369, 0.110338, 10.038138], [0.591697, 0.033666, 18.137587], [2.393816, 3.133294, 1.914035], [2.291099, 3.085204, 10.18341], [2.30704, 2.994672, 18.326136], [1.099984, 1.820248, 4.498297], [1.123765, 1.714214, 12.695432], [1.005168, 1.742377, 20.720536], [4.046872, 1.107351, 3.516745], [4.049465, 1.002304, 11.71903], [4.063147, 0.970075, 19.815218], [1.822831, 4.721899, 4.547149], [1.834667, 4.63536, 12.744758], [1.841889, 4.58713, 20.705897], [4.742666, 4.020258, 3.578466], [4.760366, 3.92345, 11.768356], [4.742368, 3.851507, 19.938336], [5.272991, 5.600444, 6.255193], [5.288763, 5.527326, 14.42565], [3.564761, 2.632635, 6.099956], [3.593033, 2.552459, 14.280378], [3.446413, 2.738644, 22.528217], [0.214239, -0.227579, 0.035307], [0.015044, 5.771888, 8.154596], [0.015097, 5.710082, 16.287146], [2.934544, 2.852388, 8.154596], [2.942284, 2.774009, 16.300438], [0.008577, 5.837958, 4.047212], [0.022566, 5.738332, 12.231894], [0.03214, 5.673931, 20.2723], [2.928392, 2.903109, 4.037577], [2.942066, 2.818832, 12.231894], [2.920182, 2.722961, 20.376414], [3.027569, 5.630982, 1.851822], [2.989983, 5.536314, 10.107331], [2.979525, 5.445331, 18.244904], [5.748628, 2.707046, 1.895959], [-0.02937, 2.568753, 10.114244], [-0.032131, 2.51212, 18.259008], [2.87742, 0.170622, 6.186171], [2.894149, 0.10135, 14.356457], [0.058574, 3.146899, 6.178803], [0.074502, 3.068911, 14.349544], [0.046813, 2.991391, 22.409112], [1.365646, 1.456325, 24.031379], [1.451652, 1.311909, 32.041678], [1.386132, 1.355337, 40.022812], [4.287546, 1.247565, 24.625171], [4.278736, 1.310222, 32.581729], [4.233016, 1.391625, 40.446268], [4.15231, 1.583532, 0.383826], [1.583236, 4.206059, 24.114187], [1.453338, 4.159662, 32.041757], [1.358425, 4.204574, 39.973638], [4.435739, 4.060484, 24.666662], [4.280422, 4.157975, 32.581807], [4.142932, 4.250396, 40.428642], [4.627762, 4.471204, 0.385068], [0.270303, 5.518673, 26.448461], [0.244542, 5.654465, 34.363335], [0.011425, 5.782563, 42.333501], [2.648239, 2.579697, 26.304577], [2.530098, 2.734965, 34.214793], [2.563179, 2.893175, 42.184466], [1.417352, 1.172369, 28.575484], [1.321302, 1.240162, 36.53637], [1.177643, 1.314299, 44.402136], [4.387575, 1.168484, 28.140805], [4.333218, 1.238475, 35.99632], [4.290217, 1.341307, 44.145685], [1.377579, 4.15752, 28.577087], [1.322988, 4.231409, 36.536449], [1.267806, 4.300869, 44.405825], [4.445484, 4.166867, 28.142842], [4.334905, 4.229722, 35.996398], [4.224772, 4.333352, 44.120086], [5.438513, 5.42652, 22.437076], [5.530413, 5.540685, 30.256754], [5.411665, 5.654419, 38.169434], [5.472635, 5.76396, 46.318803], [3.172457, 2.604132, 30.396171], [3.126108, 2.734919, 38.317976], [2.978565, 2.907848, 46.287072], [0.028601, 5.828416, 24.400448], [-0.053463, 5.654442, 32.311743], [-0.13503, 5.560962, 40.238184], [2.992242, 2.896425, 24.36592], [2.866037, 2.734942, 32.311743], [2.837688, 2.625658, 40.21645], [2.751366, 2.784623, 0.035917], [-0.013637, 5.798575, 28.365078], [-0.091397, 5.654442, 36.266384], [-0.123945, 5.487206, 44.316055], [2.926437, 2.870848, 28.34825], [2.828103, 2.734942, 36.266384], [2.713486, 2.599552, 44.238285], [3.012852, 5.994554, 26.370911], [2.954555, 5.654513, 34.281613], [2.877925, 5.293127, 42.221157], [-0.002816, 3.078245, 26.434403], [5.659085, 2.735013, 34.296515], [5.654763, 2.345712, 42.337806], [2.910055, 5.767671, 22.378739], [2.805765, 5.91533, 30.351236], [2.701652, 5.654371, 38.251156], [2.874601, 5.316892, 46.261691], [0.062437, 2.990503, 30.308251], [-0.002879, 2.734871, 38.236254], [-0.286691, 2.313452, 46.192539]]}}, "run_times": ["r²SCAN relaxation of a strained layer in the DFT code, 4 runs (20 atoms): 63 to 163 s each on 16 vCPUs (Intel Xeon).", "r²SCAN bands and permittivity of a strained layer in the DFT code, 2 runs (20 atoms): 125 to 336 s each on 16 vCPUs (Intel Xeon).", "r²SCAN, HSE06, dielectric-dependent hybrid and spin–orbit levels of a strained layer in the DFT code, 2 runs (20 atoms): 278 to 355 s each on 16 vCPUs (AMD EPYC, Intel Xeon).", "r²SCAN relaxation of the superlattice (120 atoms): 1,114 s on 16 vCPUs (Intel Xeon)."]}